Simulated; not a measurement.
{"series": "Ir(EtCp)(chd)* → Ir(EtCp)* + chd* (EtCp is ethylcyclopentadienyl, C7H9) (chd is 1,3-cyclohexadiene, C6H8) on Ir(211)", "what_changes": "the layer that covers the face", "about": "These values are gathered from the members' own records, and the series may have further members that aren't given here. A pair of members is compared in the methods that have both. The methods disagree on it if two put it in opposite orders, each by more than any stated margin, and it's otherwise too close to tell if one is within that margin. Signs are counted likewise. A percentage is null where the mean size is within the margin. Agreement between methods doesn't show that they're right.", "quantities": [{"quantity": "the top above the free molecule, in eV", "methods_and_checks": ["Plane-wave PAW DFT. rev-vdW-DF2 made the structures and vibrations, from starts that learned potentials proposed, and r²SCAN+rVV10, optB88-vdW and RPBE are single points on those structures. optB88-vdW is close kin to rev-vdW-DF2, so their agreement shows little. RPBE has no dispersion, so it binds large fragments too weakly, to the slab and to each other. A star marks what is adsorbed. Energies are electronic, with no zero-point energy unless they say so. PET-MAD ran with D3 dispersion. A covered cell keeps its whole layer, and no barrier to getting through that is counted. Against 15 barriers of small molecules on Ru, Rh, Ir and NiAl, derived from measurements (three are those of functionals that match molecular beams, one of them RPBE), the mean absolute error was 0.41 eV (46% of the mean size) in rev-vdW-DF2, 0.50 (55%) in r²SCAN+rVV10, 0.35 (39%) in optB88-vdW and 0.16 (18%) in RPBE. On average rev-vdW-DF2 put the 7 from the gas 0.56 eV (77%) too low, the 5 splittings on the surface 0.29 eV (31%) too low and the 3 recombinations 0.28 eV (22%) too high. In rev-vdW-DF2, 29 differences between them of over 0.2 eV (0.87 on average) were 58% off, and 86% had the right sign. So rev-vdW-DF2 missed our pass mark (0.2 eV and 25%, with differences under 50% off and 85% right in sign). RPBE met it. Trends between faces are barely tested. No measured case had a halogen, a precursor or a large ligand, or was on Mo or a silicide. That check is of clean faces. Among spectators only two values were checked, water's binding among O on Ru and CO's barrier to burning among O on Rh (with 0.44 of a layer, against the measured 0.5), and the mean absolute error was 0.18 eV (20% of the mean size) in rev-vdW-DF2, 0.33 (37%) in r²SCAN+rVV10, 0.18 (21%) in optB88-vdW and 0.27 (30%) in RPBE. These are too few for a pass."], "members": [{"member": "none", "note": "In DFT a rough band between a minimum of the reactants and one of the products showed no saddle above both, so the top is the highest minimum on it.", "rev-vdW-DF2": -4.19, "r²SCAN+rVV10": -4.88, "optB88-vdW": -4.11, "RPBE": -1.3}, {"member": "(EtCp)*, 3 in the cell, or 1.6 a nm² (EtCp is ethylcyclopentadienyl, C7H9)", "note": "Its own record lists doubts.", "rev-vdW-DF2": -2.28, "r²SCAN+rVV10": -2.9, "optB88-vdW": -2.23, "RPBE": 1.66}, {"member": "H*, 10 in the cell, or 5.5 a nm²", "note": "The saddle's mode hardly changes the reacting Ir–C distance, so it's mainly another motion, such as a turn, a slide or an approach to the slab. Its own record lists doubts.", "rev-vdW-DF2": -2.07, "r²SCAN+rVV10": -2.7, "optB88-vdW": -1.94, "RPBE": 1.18}, {"member": "CO*, 14 in the cell, or 7.7 a nm²", "note": "Its own record lists doubts.", "rev-vdW-DF2": -0.78, "r²SCAN+rVV10": -1.45, "optB88-vdW": -0.79, "RPBE": 3.7}, {"member": "NH*, 14 in the cell, or 7.7 a nm²", "note": "Its own record lists doubts.", "rev-vdW-DF2": -0.78, "r²SCAN+rVV10": -1.47, "optB88-vdW": -0.77, "RPBE": 3.07}, {"member": "O*, 14 in the cell, or 7.7 a nm²", "note": "Its own record lists doubts.", "rev-vdW-DF2": -1.39, "r²SCAN+rVV10": -2.27, "optB88-vdW": -1.42, "RPBE": 2.64}], "agreement": {"margin": 0.05, "all methods but RPBE": {"on_each_member's_sign": {"agree": 6, "disagree": 0}, "on_each_pair's_order": {"agree": 14, "disagree": 0, "too_close_to_tell": 1}}, "all methods": {"on_each_member's_sign": {"agree": 1, "disagree": 5}, "on_each_pair's_order": {"agree": 13, "disagree": 1, "too_close_to_tell": 1}}, "r²SCAN+rVV10 against rev-vdW-DF2": {"on_each_member's_sign": {"agree": 6, "disagree": 0}, "on_each_pair's_order": {"agree": 14, "disagree": 0, "too_close_to_tell": 1}, "mean_difference": -0.697, "mean_absolute_difference_as_percent_of_the_mean_size": 36.4, "mean_absolute_difference_in_changes_between_members_as_percent_of_their_mean_size": 6.7}, "optB88-vdW against rev-vdW-DF2": {"on_each_member's_sign": {"agree": 6, "disagree": 0}, "on_each_pair's_order": {"agree": 14, "disagree": 0, "too_close_to_tell": 1}, "mean_difference": 0.0383, "mean_absolute_difference_as_percent_of_the_mean_size": 2.7, "mean_absolute_difference_in_changes_between_members_as_percent_of_their_mean_size": 5.0}, "RPBE against rev-vdW-DF2": {"on_each_member's_sign": {"agree": 1, "disagree": 5}, "on_each_pair's_order": {"agree": 13, "disagree": 1, "too_close_to_tell": 1}, "mean_difference": 3.74, "mean_absolute_difference_as_percent_of_the_mean_size": 195.3, "mean_absolute_difference_in_changes_between_members_as_percent_of_their_mean_size": 46.7}}}]}